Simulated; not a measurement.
{"material": "BaRh2Si2", "space_group": "P2_1/c (14)", "method": "Plane-wave PAW DFT in our DFT code, on a perfect, fully ordered crystal, which may really be disordered, or stable only at another pressure or temperature. The main method, r²SCAN, relaxed it at 0 K within its space group, and searched its primitive cell for a lower electronic or magnetic state. Its Fermi surface is in r²SCAN, PBEsol, LAK (the meta-GGA of Lebeda, Aschebrock and Kümmel), HSE06 and r²SCAN with spin–orbit coupling, all from that structure and any moments, with no further search. Spin–orbit coupling is left out unless it's named. The interpolated bands were cut into sheets at a row of energies, for a thermal mean at 295 K, and Chambers's formula was summed over the electrons' semiclassical orbits on them, without magnetic breakdown. Except in any section on phonons, the scattering isn't calculated. Every state is assumed to have either the same mean free path λ or the same relaxation time, whose size then cancels from the weak-field Hall coefficient.", "definitions": "The Hall tensor R is that of E = (R B) × J, and is negative for electrons. Its mean is a third of its trace. The Hall density is 1/|eR|, from that mean, and counts the carriers only for a single round pocket. ρλ is the resistivity times an equal path, and its mean is that of the mean conductivity. The Hall mobility is the size of the mean R over the mean resistivity, so in an anisotropic metal it mixes directions. It's left out where the anisotropy is extreme, or puts it above the mobility for every choice of axes. The ballistic conductance is per area of the named plane. x lies along a, y in the plane of a and b, and z at right angles to both.", "tests": "Our tests, as shares of a Hall tensor's largest component (or of 0.5e-10 m³/C, if that is more), for assumed scattering: in the main method, finer meshes and sheets moved about 4,000 metals' tensors at 0 K by a median 0.3%, about one in 100 by over 10%, and the worst by 56%. Our own sum over the triangles stands in for the orbits where the usual sheets failed, where ρλ differs over tenfold between directions, or where the tensors at 0 and 295 K lie very far apart. In PBEsol, VASP with BoltzTraP2 repeated 131 cells of up to 8 atoms within a median 2.5% for equal paths and 5% for equal times, though a tenth were over about 20% off, and the worst 73%. The finer settings moved the mean transverse magnetoresistance at 100 T nm by a median 0.3% of itself and up to 20%, where it's over 0.001%. HSE06's k-mesh is twice as coarse as the others', and neither it nor the phonons' meshes were tested.", "lab_check": "Our Hall coefficients missed their lab check, which was fixed beforehand for equal paths. In 15 nonmagnetic compounds at room temperature, two of them silicides and none an aluminide, the main method's differed from the measured ones by a median 59%, with one sign wrong, and 5 of 14 elements' signs were wrong too. For equal times the compounds' differed by 57%, with no sign wrong. With the phonons' own scattering they differed by 39%, with no sign wrong, in the 14 that gave a value. Most of the measurements are of films or were read off figures, and three doubtful ones were left out. Other studies of three of our worst misses, which we looked for only afterwards, differ from those used by up to tenfold and lie nearer to ours, so these figures may overstate our errors up to twofold.", "doubts": ["Some of these results are doubtful; see the notes after them."], "with_the_phonons'_scattering": "Its phonons weren't calculated, so its stability is unchecked too.", "Hall_coefficient_at_295_K_for_assumed_scattering_1e-10_m3_C": {"r²SCAN": {"equal_mean_free_paths": {"xx": 2.79, "xz": 2.48, "yy": -10.4, "zx": 3.21, "zz": 8.7, "mean": 0.353}, "equal_relaxation_times": {"xx": -0.416, "xz": 2.8, "yy": -11.9, "zx": 3.57, "zz": 7.46, "mean": -1.63}}, "PBEsol": {"equal_mean_free_paths": {"xx": 3.25, "xz": 2.55, "yy": -9.55, "zx": 3.17, "zz": 7.78, "mean": 0.494}, "equal_relaxation_times": {"xx": 0.559, "xz": 2.94, "yy": -11.4, "zx": 3.47, "zz": 6.63, "mean": -1.39}}, "LAK": {"equal_mean_free_paths": {"xx": 2.92, "xz": 2.42, "yy": -10.7, "zx": 3.22, "zz": 9.23, "mean": 0.482}, "equal_relaxation_times": {"xx": -0.497, "xz": 2.94, "yy": -12.3, "zx": 3.79, "zz": 7.89, "mean": -1.64}}, "HSE06": {"equal_mean_free_paths": {"xx": 4.39, "xz": 1.28, "yy": -12.4, "zx": 2.27, "zz": 10.0, "mean": 0.692}, "equal_relaxation_times": {"xx": 1.14, "xz": 1.72, "yy": -11.5, "zx": 3.16, "zz": 9.93, "mean": -0.144}}, "r²SCAN with spin–orbit coupling": {"equal_mean_free_paths": {"xx": 3.82, "xz": 3.02, "yy": -8.04, "zx": 3.58, "zz": 8.56, "mean": 1.45}, "equal_relaxation_times": {"xx": -0.797, "xz": 3.31, "yy": -10.9, "zx": 3.99, "zz": 7.64, "mean": -1.36}}}, "its_mean_for_equal_paths": {"sign": "All 5 methods with a value have it positive, though they share that assumption.", "range_across_methods_1e-10_m3_C": 1.1, "as_percent_of_their_mean_size": 160.0, "equal_times_give_the_opposite_sign_in": ["r²SCAN", "PBEsol", "LAK", "HSE06", "r²SCAN with spin–orbit coupling"]}, "by_band_in_r²SCAN_for_equal_paths": {"about": "The bands near the Fermi level, upwards in energy, but for those with next to no part. Two that a screw axis sticks together on a face of the zone count as one.", "bands": [{"percent_of_the_conductivity": 59.4, "part_of_the_mean_Hall_coefficient_1e-10_m3_C": 5.83}, {"percent_of_the_conductivity": 40.6, "part_of_the_mean_Hall_coefficient_1e-10_m3_C": -5.48}]}, "magnetoresistance": {"about": "The rise of the resistivity in a field, in % and to no finer than 0.001, for equal paths. It depends only on the field times the path. A mean is over fields and currents along x, y and z. These values have no lab check.", "transverse_mean": {"r²SCAN": {"100 T nm": 2.1, "1000 T nm": 71.0}, "PBEsol": {"100 T nm": 2.1, "1000 T nm": 72.0}, "LAK": {"100 T nm": 2.1, "1000 T nm": 69.0}, "HSE06": {"100 T nm": 2.0, "1000 T nm": 63.0}, "r²SCAN with spin–orbit coupling": {"100 T nm": 2.4, "1000 T nm": 70.0}}, "longitudinal_mean": {"r²SCAN": {"100 T nm": 1.0, "1000 T nm": 21.0}, "PBEsol": {"100 T nm": 1.0, "1000 T nm": 21.0}, "LAK": {"100 T nm": 1.0, "1000 T nm": 21.0}, "HSE06": {"100 T nm": 0.96, "1000 T nm": 19.0}, "r²SCAN with spin–orbit coupling": {"100 T nm": 0.9, "1000 T nm": 18.0}}, "in_r²SCAN_at_100_T_nm": {"field along x": {"current along x": 1.3, "current along y": 0.89, "current along z": 5.2}, "field along y": {"current along x": 1.1, "current along y": 0.23, "current along z": 2.1}, "field along z": {"current along x": 2.5, "current along y": 0.67, "current along z": 1.6}}}, "Fermi_surface": {"r²SCAN": {"rho_lambda_1e-16_ohm_m2": {"xx": 68.3, "xz": 7.35, "yy": 18.1, "zx": 7.35, "zz": 66.2, "mean": 35.1}, "mean_speed_1e5_m_s": 3.75, "ballistic_conductance_1e15_S_m2": {"(001)": 0.145, "(100)": 0.14, "(010)": 0.327, "(110)": 0.264, "(101)": 0.136, "(011)": 0.263, "(111)": 0.23}}, "PBEsol": {"rho_lambda_1e-16_ohm_m2": {"xx": 64.2, "xz": 7.01, "yy": 17.9, "zx": 7.01, "zz": 61.6, "mean": 34.0}, "mean_speed_1e5_m_s": 3.54, "ballistic_conductance_1e15_S_m2": {"(001)": 0.153, "(100)": 0.146, "(010)": 0.332, "(110)": 0.27, "(101)": 0.143, "(011)": 0.269, "(111)": 0.236}}, "LAK": {"rho_lambda_1e-16_ohm_m2": {"xx": 72.7, "xz": 6.61, "yy": 18.1, "zx": 6.61, "zz": 67.7, "mean": 35.6}, "mean_speed_1e5_m_s": 3.79, "ballistic_conductance_1e15_S_m2": {"(001)": 0.142, "(100)": 0.134, "(010)": 0.325, "(110)": 0.261, "(101)": 0.133, "(011)": 0.261, "(111)": 0.228}}, "HSE06": {"rho_lambda_1e-16_ohm_m2": {"xx": 74.8, "xz": 10.1, "yy": 18.5, "zx": 10.1, "zz": 67.4, "mean": 36.2}, "mean_speed_1e5_m_s": 4.48, "ballistic_conductance_1e15_S_m2": {"(001)": 0.142, "(100)": 0.13, "(010)": 0.318, "(110)": 0.256, "(101)": 0.129, "(011)": 0.256, "(111)": 0.222}}, "r²SCAN with spin–orbit coupling": {"rho_lambda_1e-16_ohm_m2": {"xx": 68.6, "xz": 7.68, "yy": 18.8, "zx": 7.68, "zz": 67.9, "mean": 36.2}, "mean_speed_1e5_m_s": 3.69, "ballistic_conductance_1e15_S_m2": {"(001)": 0.14, "(100)": 0.137, "(010)": 0.313, "(110)": 0.254, "(101)": 0.133, "(011)": 0.254, "(111)": 0.222}}}, "at_0_K": {"Hall_coefficient_1e-10_m3_C": {"r²SCAN": {"equal_mean_free_paths": {"xx": 1.58, "xz": 2.77, "yy": -18.9, "zx": 3.66, "zz": 7.38, "mean": -3.32}, "equal_relaxation_times": {"xx": 0.229, "xz": 3.26, "yy": -13.3, "zx": 3.97, "zz": 7.71, "mean": -1.8}}}, "largest_change_of_a_component_with_finer_meshes_and_sheets_in_r²SCAN": {"equal_mean_free_paths": {"1e-10_m3_C": 0.019, "percent_of_the_largest_component": 0.1}, "equal_relaxation_times": {"1e-10_m3_C": 0.048, "percent_of_the_largest_component": 0.4}}}, "copper_calculated_likewise": {"Hall_coefficient_at_295_K_1e-10_m3_C": {"with_the_phonons'_scattering": {"r²SCAN": -0.399, "PBEsol": -0.389, "RPBE": -0.477}, "equal_mean_free_paths": {"r²SCAN": -0.357, "PBEsol": -0.358, "LAK": -0.35, "HSE06": -0.375}, "equal_relaxation_times": {"r²SCAN": -0.452, "PBEsol": -0.453, "LAK": -0.444, "HSE06": -0.472}}, "transverse_magnetoresistance_at_100_T_nm_percent": {"r²SCAN": 0.027, "PBEsol": 0.027, "LAK": 0.027, "HSE06": 0.028}}, "structure_in_r²SCAN": {"conventional_cell": {"lengths_A": [7.9277, 6.717, 7.6818], "angles_deg": [90.0, 91.37, 90.0]}, "primitive_vectors_A": [[7.9277, 0.0, 0.0], [0.0, 6.717, 0.0], [-0.1843, 0.0, 7.6796]], "fractional_sites": [["Ba", 0.2358, 0.115, 0.4953], ["Ba", 0.7642, 0.615, 0.0047], ["Ba", 0.7642, 0.885, 0.5047], ["Ba", 0.2358, 0.385, 0.9953], ["Rh", 0.1391, 0.668, 0.6718], ["Rh", 0.8609, 0.168, 0.8282], ["Rh", 0.8609, 0.332, 0.3282], ["Rh", 0.1391, 0.832, 0.1718], ["Rh", 0.3785, 0.6029, 0.3862], ["Rh", 0.6215, 0.1029, 0.1138], ["Rh", 0.6215, 0.3971, 0.6138], ["Rh", 0.3785, 0.8971, 0.8862], ["Si", 0.0749, 0.5782, 0.3732], ["Si", 0.9251, 0.0782, 0.1268], ["Si", 0.9251, 0.4218, 0.6268], ["Si", 0.0749, 0.9218, 0.8732], ["Si", 0.4357, 0.6508, 0.6848], ["Si", 0.5643, 0.1508, 0.8152], ["Si", 0.5643, 0.3492, 0.3152], ["Si", 0.4357, 0.8492, 0.1848]]}, "notes_on_the_results": {"doubts": ["In HSE06 the program warned of a possible lower state, with a gap or unpaired spins, though true metals can get that warning too. None was searched for.", "The mean Hall coefficient's sign depends on the scattering: r²SCAN's for equal paths is the opposite of that for equal times, and so may be wrong.", "In r²SCAN its bands' parts of the mean Hall coefficient for equal paths nearly cancel, so unequal scattering could change even its sign.", "In r²SCAN its ρλ differs 4.1-fold between directions, so a polycrystal's Hall coefficient can lie far from this mean."]}, "run_times": ["r²SCAN relaxation of the crystal, with a search for lower electronic states, in our DFT code (20 atoms): 707 s on 32 vCPUs (Intel Xeon).", "r²SCAN Fermi sheets at 295 K, with their orbits in a magnetic field, in our DFT code (20 atoms): 169 s on 16 vCPUs (Intel Xeon).", "r²SCAN Fermi sheets at 0 K, with their orbits in a magnetic field, in our DFT code, 2 runs (20 atoms): 61 to 114 s each on 16 vCPUs (AMD EPYC).", "PBEsol Fermi sheets at 295 K, with their orbits in a magnetic field, in our DFT code (20 atoms): 292 s on 16 vCPUs (Intel Xeon).", "LAK Fermi sheets at 295 K, with their orbits in a magnetic field, in our DFT code (20 atoms): 399 s on 16 vCPUs (Intel Xeon).", "HSE06 Fermi sheets at 295 K, with their orbits in a magnetic field, in our DFT code (20 atoms): 843 s on 16 vCPUs (Intel Xeon).", "r²SCAN with spin–orbit coupling Fermi sheets at 295 K, with their orbits in a magnetic field, in our DFT code (20 atoms): 682 s on 16 vCPUs (AMD EPYC)."]}